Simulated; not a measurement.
{"material": "amorphous Ga₀.₇La₀.₃O₁.₂₉N₀.₁₄ on GaN", "family": "amorphous insulators on GaN and silicon carbide", "design": {"channel": "GaN", "host": "Ga", "guest": "La", "share": 0.3, "nitrogen": 0.1}, "what": "one periodic stack of amorphous Ga₀.₇La₀.₃O₁.₂₉N₀.₁₄ and GaN(0001), with two interfaces", "formula": "Ga155La15H18N128O72", "method": "Quenched from the melt with the learned potential PET-MAD, and partly relaxed in r²SCAN with the channel's inner planes held. The barriers use this stack's line-up, HSE06 edges for the channel, and dielectric-dependent PBE0 edges for the vibrating glass. The channel is two mirrored halves, whose backs are capped with hydrogen and face each other across a gap.", "check_against_measurements": {"summary": "Barriers for holes were compared with 18 photoemission values from three groups, mostly of simple oxides on GaN. A change of insulator within one group's values was 0.63 eV off, against 1.03 eV for predicting no change, but among the metal oxides alone it was hardly better than predicting no change. Barriers for electrons failed the same check (1.6 eV off, no better than no change), and oxynitrides, the interface's own dipole and the other properties are unchecked.", "properties": {"barrier for holes": {"bar": "missed, with an error in a change of 0.63 eV, where 0.5 was allowed and predicting no change gives 1.03", "least_change_taken_as_resolved": "0.65 eV"}}, "failed": {"barrier for electrons": "an error in a change of 1.63 eV, against a bar of 0.50 and 1.60 for predicting no change"}}, "known_limit": "Against 12 measured cases on GaN and SiC, ten of this method's conduction edges were within about 0.8 eV, as often high as low. MgO's was about 3 eV too low, and that of an oxide of Al and Ti 1.5 eV too high. So a change in the barrier for electrons between insulators was no better than predicting none.", "caveats": ["By our own rule, a cell is partly crystallised if its cations' strongest Bragg peak is over half a perfect crystal's. Glassy ones have 0.15 to 0.4 of it, and some lie between.", "The hybrid's gaps of these glasses can miss those of real films by about 2 eV either way. Silica's is 9.9 eV against a measured 8.9 (Afanas'ev and Stesmans, 2000), and MgO's barriers on GaN are 2.3 eV for holes and 0.1 for electrons, against a measured 1.2 and 2.8 (Supardan and colleagues, 2019)."], "against_photoemission": "This very pair wasn't compared. In the check's Ga₂O₃ on GaN, the insulator's conduction edge over the channel's valence edge is 0.38 eV below one group's measured value, and the barrier for holes is within 0.1 eV of one group's measured value. Nitrogen moves the valence edge, and this design may miss by another amount.", "quench_ps": 13.8, "partly_crystallised": false, "strongest_bragg_peak_of_the_cations": 0.185, "barriers_ev": {"electrons": 0.988, "holes": 0.514}, "r2scan_gap_at_one_k_point_ev": 2.135, "largest_force_left_ev_angstrom": 0.114, "structure_from_learned_potential": {"lattice_angstrom": [[9.567, 5.524, 0.0], [-9.567, 5.524, 0.0], [0.0, 0.0, 47.684]], "sites_fractional": [["Ga", 0.9978, 0.5008, 0.5865], ["Ga", 0.1695, 0.8371, 0.5879], ["Ga", 0.0055, 0.0046, 0.5918], ["Ga", 0.1675, 0.3388, 0.5868], ["Ga", 0.3347, 0.6688, 0.5878], ["Ga", 0.3346, 0.1712, 0.5868], ["Ga", 0.501, 0.5028, 0.5875], ["Ga", 0.6685, 0.8348, 0.5883], ["Ga", 0.5003, 0.0025, 0.5874], ["Ga", 0.6693, 0.3366, 0.5872], ["Ga", 0.8361, 0.6727, 0.5879], ["Ga", 0.8343, 0.1667, 0.5879], ["N", 0.1664, 0.6672, 0.5748], ["N", 0.335, 0.0042, 0.5745], ["N", 0.1683, 0.1719, 0.5751], ["N", 0.3351, 0.5044, 0.5741], ["N", 0.5006, 0.8353, 0.575], ["N", 0.5038, 0.3374, 0.5742], ["N", 0.667, 0.6692, 0.5748], ["N", 0.8374, 0.0017, 0.5759], ["N", 0.6684, 0.1681, 0.5744], ["N", 0.8336, 0.5033, 0.5746], ["N", 0.0045, 0.8395, 0.5752], ["N", 0.9985, 0.3336, 0.5746], ["Ga", 0.1669, 0.667, 0.5338], ["Ga", 0.3335, 0.0004, 0.5336], ["Ga", 0.1661, 0.1665, 0.5341], ["Ga", 0.3338, 0.5008, 0.5335], ["Ga", 0.5003, 0.8334, 0.5339], ["Ga", 0.5006, 0.334, 0.5335], ["Ga", 0.6667, 0.6671, 0.5339], ["Ga", 0.8346, 0.0, 0.5345], ["Ga", 0.6669, 0.1667, 0.5336], ["Ga", 0.8331, 0.5006, 0.5336], ["Ga", 0.0008, 0.8349, 0.5344], ["Ga", 0.9997, 0.333, 0.5335], ["N", 0.0, 0.5, 0.5205], ["N", 0.1667, 0.8333, 0.5205], ["N", 0.0, 0.0, 0.5205], ["N", 0.1667, 0.3333, 0.5205], ["N", 0.3333, 0.6667, 0.5205], ["N", 0.3333, 0.1667, 0.5205], ["N", 0.5, 0.5, 0.5205], ["N", 0.6667, 0.8333, 0.5205], ["N", 0.5, 0.0, 0.5205], ["N", 0.6667, 0.3333, 0.5205], ["N", 0.8333, 0.6667, 0.5205], ["N", 0.8333, 0.1667, 0.5205], ["Ga", 0.0, 0.5, 0.4795], ["Ga", 0.1667, 0.8333, 0.4795], ["Ga", 0.0, 0.0, 0.4795], ["Ga", 0.1667, 0.3333, 0.4795], ["Ga", 0.3333, 0.6667, 0.4795], ["Ga", 0.3333, 0.1667, 0.4795], ["Ga", 0.5, 0.5, 0.4795], ["Ga", 0.6667, 0.8333, 0.4795], ["Ga", 0.5, 0.0, 0.4795], ["Ga", 0.6667, 0.3333, 0.4795], ["Ga", 0.8333, 0.6667, 0.4795], ["Ga", 0.8333, 0.1667, 0.4795], ["N", 0.1667, 0.6667, 0.4661], ["N", 0.3333, 1.0, 0.4661], ["N", 0.1667, 0.1667, 0.4661], ["N", 0.3333, 0.5, 0.4661], ["N", 0.5, 0.8333, 0.4661], ["N", 0.5, 0.3333, 0.4661], ["N", 0.6667, 0.6667, 0.4661], ["N", 0.8333, 1.0, 0.4661], ["N", 0.6667, 0.1667, 0.4661], ["N", 0.8333, 0.5, 0.4661], ["N", 0.0, 0.8333, 0.4661], ["N", 1.0, 0.3333, 0.4661], ["Ga", 0.1667, 0.6667, 0.425], ["Ga", 0.3333, 1.0, 0.425], ["Ga", 0.1667, 0.1667, 0.425], ["Ga", 0.3333, 0.5, 0.425], ["Ga", 0.5, 0.8333, 0.425], ["Ga", 0.5, 0.3333, 0.425], ["Ga", 0.6667, 0.6667, 0.425], ["Ga", 0.8333, 1.0, 0.425], ["Ga", 0.6667, 0.1667, 0.425], ["Ga", 0.8333, 0.5, 0.425], ["Ga", 0.0, 0.8333, 0.425], ["Ga", 1.0, 0.3333, 0.425], ["N", 0.0, 0.5, 0.4116], ["N", 0.1667, 0.8333, 0.4116], ["N", 0.0, 0.0, 0.4116], ["N", 0.1667, 0.3333, 0.4116], ["N", 0.3333, 0.6667, 0.4116], ["N", 0.3333, 0.1667, 0.4116], ["N", 0.5, 0.5, 0.4116], ["N", 0.6667, 0.8333, 0.4116], ["N", 0.5, 0.0, 0.4116], ["N", 0.6667, 0.3333, 0.4116], ["N", 0.8333, 0.6667, 0.4116], ["N", 0.8333, 0.1667, 0.4116], ["Ga", 0.0, 0.5, 0.3705], ["Ga", 0.1667, 0.8333, 0.3705], ["Ga", 0.0, 0.0, 0.3705], ["Ga", 0.1667, 0.3333, 0.3705], ["Ga", 0.3333, 0.6667, 0.3705], ["Ga", 0.3333, 0.1667, 0.3705], ["Ga", 0.5, 0.5, 0.3705], ["Ga", 0.6667, 0.8333, 0.3705], ["Ga", 0.5, 0.0, 0.3705], ["Ga", 0.6667, 0.3333, 0.3705], ["Ga", 0.8333, 0.6667, 0.3705], ["Ga", 0.8333, 0.1667, 0.3705], ["N", 0.1667, 0.6667, 0.3571], ["N", 0.3333, 1.0, 0.3571], ["N", 0.1667, 0.1667, 0.3571], ["N", 0.3333, 0.5, 0.3571], ["N", 0.5, 0.8333, 0.3571], ["N", 0.5, 0.3333, 0.3571], ["N", 0.6667, 0.6667, 0.3571], ["N", 0.8333, 1.0, 0.3571], ["N", 0.6667, 0.1667, 0.3571], ["N", 0.8333, 0.5, 0.3571], ["N", 0.0, 0.8333, 0.3571], ["N", 1.0, 0.3333, 0.3571], ["H", 0.3333, 1.0, 0.3357], ["H", 0.1667, 0.1667, 0.3357], ["H", 0.3333, 0.5, 0.3357], ["H", 0.5, 0.8333, 0.3357], ["H", 0.6667, 0.6667, 0.3357], ["H", 0.6667, 0.1667, 0.3357], ["H", 0.8333, 0.5, 0.3357], ["H", 0.0, 0.8333, 0.3357], ["H", 1.0, 0.3333, 0.3357], ["Ga", 0.9948, 0.4967, 0.9992], ["Ga", 0.1632, 0.8292, 0.0022], ["Ga", 0.9964, 0.9967, 0.0028], ["Ga", 0.1633, 0.3311, 0.9974], ["Ga", 0.3272, 0.6608, 0.9999], ["Ga", 0.3267, 0.1607, 0.0], ["Ga", 0.5003, 0.4962, 0.9992], ["Ga", 0.6616, 0.827, 0.0006], ["Ga", 0.4947, 0.9922, 0.003], ["Ga", 0.662, 0.3283, 0.0016], ["Ga", 0.8319, 0.6633, 0.9992], ["Ga", 0.8321, 0.1634, 0.0029], ["N", 0.1617, 0.6616, 0.0137], ["N", 0.3297, 0.9965, 0.014], ["N", 0.163, 0.1659, 0.0136], ["N", 0.3327, 0.4961, 0.0123], ["N", 0.4955, 0.8258, 0.0143], ["N", 0.4939, 0.3274, 0.0131], ["N", 0.666, 0.6624, 0.0131], ["N", 0.8281, 0.9941, 0.0144], ["N", 0.663, 0.1616, 0.0146], ["N", 0.8289, 0.4969, 0.0132], ["N", 0.9949, 0.8282, 0.0143], ["N", 0.9987, 0.3328, 0.013], ["Ga", 0.1663, 0.6657, 0.0546], ["Ga", 0.3328, 0.0001, 0.055], ["Ga", 0.1667, 0.1678, 0.0544], ["Ga", 0.3334, 0.4993, 0.0537], ["Ga", 0.4994, 0.8317, 0.0549], ["Ga", 0.4989, 0.3328, 0.0543], ["Ga", 0.6668, 0.6658, 0.0543], ["Ga", 0.8324, 0.9989, 0.0552], ["Ga", 0.6664, 0.1664, 0.0553], ["Ga", 0.8335, 0.5002, 0.0544], ["Ga", 0.9988, 0.8321, 0.055], ["Ga", 0.0012, 0.3342, 0.0542], ["N", 0.0, 0.5, 0.0679], ["N", 0.1667, 0.8333, 0.0679], ["N", 0.0, 0.0, 0.0679], ["N", 0.1667, 0.3333, 0.0679], ["N", 0.3333, 0.6667, 0.0679], ["N", 0.3333, 0.1667, 0.0679], ["N", 0.5, 0.5, 0.0679], ["N", 0.6667, 0.8333, 0.0679], ["N", 0.5, 0.0, 0.0679], ["N", 0.6667, 0.3333, 0.0679], ["N", 0.8333, 0.6667, 0.0679], ["N", 0.8333, 0.1667, 0.0679], ["Ga", 0.0, 0.5, 0.1089], ["Ga", 0.1667, 0.8333, 0.1089], ["Ga", 0.0, 0.0, 0.1089], ["Ga", 0.1667, 0.3333, 0.1089], ["Ga", 0.3333, 0.6667, 0.1089], ["Ga", 0.3333, 0.1667, 0.1089], ["Ga", 0.5, 0.5, 0.1089], ["Ga", 0.6667, 0.8333, 0.1089], ["Ga", 0.5, 0.0, 0.1089], ["Ga", 0.6667, 0.3333, 0.1089], ["Ga", 0.8333, 0.6667, 0.1089], ["Ga", 0.8333, 0.1667, 0.1089], ["N", 0.1667, 0.6667, 0.1224], ["N", 0.3333, 1.0, 0.1224], ["N", 0.1667, 0.1667, 0.1224], ["N", 0.3333, 0.5, 0.1224], ["N", 0.5, 0.8333, 0.1224], ["N", 0.5, 0.3333, 0.1224], ["N", 0.6667, 0.6667, 0.1224], ["N", 0.8333, 1.0, 0.1224], ["N", 0.6667, 0.1667, 0.1224], ["N", 0.8333, 0.5, 0.1224], ["N", 0.0, 0.8333, 0.1224], ["N", 1.0, 0.3333, 0.1224], ["Ga", 0.1667, 0.6667, 0.1634], ["Ga", 0.3333, 1.0, 0.1634], ["Ga", 0.1667, 0.1667, 0.1634], ["Ga", 0.3333, 0.5, 0.1634], ["Ga", 0.5, 0.8333, 0.1634], ["Ga", 0.5, 0.3333, 0.1634], ["Ga", 0.6667, 0.6667, 0.1634], ["Ga", 0.8333, 1.0, 0.1634], ["Ga", 0.6667, 0.1667, 0.1634], ["Ga", 0.8333, 0.5, 0.1634], ["Ga", 0.0, 0.8333, 0.1634], ["Ga", 1.0, 0.3333, 0.1634], ["N", 0.0, 0.5, 0.1768], ["N", 0.1667, 0.8333, 0.1768], ["N", 0.0, 0.0, 0.1768], ["N", 0.1667, 0.3333, 0.1768], ["N", 0.3333, 0.6667, 0.1768], ["N", 0.3333, 0.1667, 0.1768], ["N", 0.5, 0.5, 0.1768], ["N", 0.6667, 0.8333, 0.1768], ["N", 0.5, 0.0, 0.1768], ["N", 0.6667, 0.3333, 0.1768], ["N", 0.8333, 0.6667, 0.1768], ["N", 0.8333, 0.1667, 0.1768], ["Ga", 0.0, 0.5, 0.2179], ["Ga", 0.1667, 0.8333, 0.2179], ["Ga", 0.0, 0.0, 0.2179], ["Ga", 0.1667, 0.3333, 0.2179], ["Ga", 0.3333, 0.6667, 0.2179], ["Ga", 0.3333, 0.1667, 0.2179], ["Ga", 0.5, 0.5, 0.2179], ["Ga", 0.6667, 0.8333, 0.2179], ["Ga", 0.5, 0.0, 0.2179], ["Ga", 0.6667, 0.3333, 0.2179], ["Ga", 0.8333, 0.6667, 0.2179], ["Ga", 0.8333, 0.1667, 0.2179], ["N", 0.1667, 0.6667, 0.2313], ["N", 0.3333, 1.0, 0.2313], ["N", 0.1667, 0.1667, 0.2313], ["N", 0.3333, 0.5, 0.2313], ["N", 0.5, 0.8333, 0.2313], ["N", 0.5, 0.3333, 0.2313], ["N", 0.6667, 0.6667, 0.2313], ["N", 0.8333, 1.0, 0.2313], ["N", 0.6667, 0.1667, 0.2313], ["N", 0.8333, 0.5, 0.2313], ["N", 0.0, 0.8333, 0.2313], ["N", 1.0, 0.3333, 0.2313], ["H", 0.3333, 1.0, 0.2527], ["H", 0.1667, 0.1667, 0.2527], ["H", 0.3333, 0.5, 0.2527], ["H", 0.5, 0.8333, 0.2527], ["H", 0.6667, 0.6667, 0.2527], ["H", 0.6667, 0.1667, 0.2527], ["H", 0.8333, 0.5, 0.2527], ["H", 0.0, 0.8333, 0.2527], ["H", 1.0, 0.3333, 0.2527], ["O", 0.8049, 0.0846, 0.7327], ["O", 0.5325, 0.8269, 0.7315], ["O", 0.6502, 0.9824, 0.6795], ["O", 0.1676, 0.3471, 0.9594], ["Ga", 0.0127, 0.6783, 0.9441], ["O", 0.7198, 0.8295, 0.7784], ["O", 0.4816, 0.8539, 0.9101], ["O", 0.6679, 0.0595, 0.8661], ["N", 0.4293, 0.5114, 0.7449], ["N", 0.8443, 0.0084, 0.9099], ["N", 0.6594, 0.8225, 0.9596], ["La", 0.6683, 0.6591, 0.6576], ["Ga", 0.494, 0.9229, 0.703], ["O", 0.9189, 0.0486, 0.8545], ["Ga", 0.5584, 0.5163, 0.7186], ["N", 0.4998, 0.004, 0.6286], ["Ga", 0.5196, 0.0132, 0.8906], ["La", 0.6096, 0.2322, 0.7548], ["O", 0.3242, 0.203, 0.7311], ["Ga", 0.1424, 0.9911, 0.9473], ["O", 0.1899, 0.834, 0.6264], ["Ga", 0.0611, 0.0528, 0.6659], ["La", 0.9381, 0.2915, 0.7856], ["O", 0.3686, 0.5467, 0.9145], ["Ga", 0.8318, 0.993, 0.9474], ["O", 0.0094, 0.7179, 0.7128], ["O", 0.4798, 0.8385, 0.8382], ["O", 0.9674, 0.1231, 0.6896], ["O", 0.4991, 0.1419, 0.826], ["O", 0.3194, 0.6705, 0.6278], ["O", 0.6942, 0.7299, 0.8512], ["O", 0.9599, 0.3083, 0.8859], ["O", 0.2271, 0.6735, 0.7498], ["O", 0.6073, 0.3824, 0.7873], ["O", 0.14, 0.8366, 0.9635], ["O", 0.0602, 0.7914, 0.8559], ["O", 0.9655, 0.0777, 0.7918], ["Ga", 0.8035, 0.1336, 0.8933], ["La", 0.3368, 0.3344, 0.9301], ["La", 0.7137, 0.9558, 0.8252], ["O", 0.8244, 0.3502, 0.823], ["Ga", 0.6779, 0.366, 0.6885], ["O", 0.6726, 0.3171, 0.6267], ["O", 0.6989, 0.6933, 0.7109], ["Ga", 0.6744, 0.9434, 0.7565], ["N", 0.9892, 0.9434, 0.7391], ["O", 0.8189, 0.1645, 0.628], ["O", 0.1217, 0.5471, 0.6763], ["O", 0.9888, 0.4799, 0.6263], ["Ga", 0.6581, 0.1446, 0.9519], ["La", 0.0118, 0.5075, 0.7176], ["O", 0.9871, 0.9917, 0.9635], ["O", 0.6585, 0.3011, 0.9634], ["O", 0.2892, 0.3108, 0.7886], ["O", 0.9615, 0.7974, 0.7976], ["La", 0.1485, 0.4994, 0.9246], ["Ga", 0.3505, 0.2272, 0.6921], ["Ga", 0.991, 0.1074, 0.7281], ["Ga", 0.1396, 0.1759, 0.8076], ["Ga", 0.3424, 0.8391, 0.6433], ["Ga", 0.8086, 0.138, 0.6942], ["Ga", 0.3324, 0.3463, 0.641], ["O", 0.1226, 0.9579, 0.9099], ["O", 0.1841, 0.0648, 0.8283], ["O", 0.6805, 0.6422, 0.9059], ["Ga", 0.1073, 0.876, 0.8209], ["O", 0.3616, 0.1995, 0.6256], ["O", 0.1303, 0.5394, 0.808], ["O", 0.6866, 0.0713, 0.7838], ["Ga", 0.6482, 0.3212, 0.8201], ["O", 0.2591, 0.8538, 0.808], ["O", 0.837, 0.6806, 0.6255], ["N", 0.0757, 0.6684, 0.9084], ["O", 0.5782, 0.4209, 0.841], ["O", 0.4813, 0.4355, 0.6842], ["Ga", 0.4065, 0.9532, 0.8351], ["Ga", 0.2301, 0.4897, 0.8327], ["Ga", 0.2816, 0.3258, 0.7496], ["O", 0.8161, 0.1417, 0.9638], ["O", 0.8329, 0.6603, 0.9579], ["Ga", 0.6625, 0.9965, 0.6402], ["O", 0.913, 0.8558, 0.6753], ["La", 0.903, 0.8732, 0.8834], ["O", 0.2242, 0.25, 0.6705], ["O", 0.4026, 0.5169, 0.8367], ["O", 0.5053, 0.9837, 0.9637], ["O", 0.1035, 0.2969, 0.831], ["Ga", 0.6752, 0.5669, 0.8652], ["O", 0.9906, 0.5156, 0.9607], ["O", 0.7888, 0.5346, 0.6724], ["O", 0.3361, 0.8393, 0.6819], ["O", 0.8011, 0.5198, 0.8767], ["O", 0.4863, 0.4971, 0.6262], ["N", 0.3524, 0.9781, 0.8733], ["La", 0.5292, 0.5436, 0.7965], ["La", 0.3723, 0.2158, 0.8604], ["Ga", 0.3953, 0.6609, 0.7476], ["O", 0.2987, 0.1419, 0.9615], ["Ga", 0.9132, 0.8994, 0.7754], ["O", 0.3242, 0.6788, 0.9616], ["Ga", 0.8338, 0.3304, 0.6444], ["O", 0.5034, 0.2078, 0.6779], ["O", 0.1955, 0.02, 0.686], ["Ga", 0.1628, 0.5095, 0.6426], ["La", 0.2183, 0.932, 0.7259], ["O", 0.0387, 0.0266, 0.6286], ["O", 0.6626, 0.8429, 0.6272], ["La", 0.461, 0.6815, 0.876], ["O", 0.0977, 0.2835, 0.7435], ["Ga", 0.8889, 0.7965, 0.7124], ["Ga", 0.4863, 0.817, 0.9471], ["La", 0.0075, 0.7168, 0.6582], ["Ga", 0.179, 0.8418, 0.8895], ["O", 0.5367, 0.4981, 0.9604], ["Ga", 0.0517, 0.2231, 0.8677], ["O", 0.2075, 0.2529, 0.8857], ["O", 0.5025, 0.3179, 0.9012], ["La", 0.9882, 0.5339, 0.8544], ["O", 0.467, 0.0321, 0.7281], ["O", 0.6421, 0.4056, 0.7243], ["O", 0.4183, 0.6943, 0.7865], ["O", 0.6633, 0.1665, 0.9136], ["N", 0.8141, 0.3033, 0.6839], ["O", 0.1855, 0.3713, 0.6258], ["Ga", 0.2554, 0.7017, 0.7892], ["O", 0.2063, 0.5607, 0.8666], ["Ga", 0.6658, 0.6669, 0.9442], ["Ga", 0.4998, 0.1701, 0.6403], ["La", 0.711, 0.4247, 0.9204], ["O", 0.8587, 0.3661, 0.7525]]}, "structure_after_r2scan": {"lattice_angstrom": [[9.567, 5.524, 0.0], [-9.567, 5.524, 0.0], [0.0, 0.0, 47.684]], "sites_fractional": [["Ga", 0.9965, 0.4987, 0.5867], ["Ga", 0.1678, 0.8337, 0.5882], ["Ga", 0.0037, 0.0026, 0.5918], ["Ga", 0.165, 0.3357, 0.5866], ["Ga", 0.3336, 0.6667, 0.588], ["Ga", 0.3337, 0.1674, 0.5858], ["Ga", 0.4997, 0.4997, 0.5882], ["Ga", 0.6668, 0.8324, 0.5886], ["Ga", 0.4991, 0.0007, 0.588], ["Ga", 0.6679, 0.334, 0.5874], ["Ga", 0.8346, 0.671, 0.5887], ["Ga", 0.8328, 0.1638, 0.5881], ["N", 0.1651, 0.6644, 0.5747], ["N", 0.3336, 0.0002, 0.5743], ["N", 0.1674, 0.1699, 0.5748], ["N", 0.3341, 0.5021, 0.5743], ["N", 0.4992, 0.8337, 0.575], ["N", 0.5032, 0.3355, 0.5741], ["N", 0.6651, 0.6666, 0.575], ["N", 0.8355, 0.9991, 0.5757], ["N", 0.667, 0.1658, 0.5744], ["N", 0.8324, 0.5016, 0.5748], ["N", 0.0037, 0.8378, 0.5754], ["N", 0.9967, 0.3312, 0.5745], ["Ga", 0.1667, 0.6667, 0.5339], ["Ga", 0.3334, 0.9996, 0.5337], ["Ga", 0.1658, 0.1663, 0.534], ["Ga", 0.3339, 0.5007, 0.5337], ["Ga", 0.5001, 0.8334, 0.5341], ["Ga", 0.5009, 0.3342, 0.5336], ["Ga", 0.6664, 0.6667, 0.5342], ["Ga", 0.8343, 0.9998, 0.5347], ["Ga", 0.6667, 0.1664, 0.5338], ["Ga", 0.833, 0.5006, 0.5339], ["Ga", 0.0007, 0.8347, 0.5347], ["Ga", 0.9993, 0.3326, 0.5336], ["N", 0.0, 0.5, 0.5205], ["N", 0.1667, 0.8333, 0.5205], ["N", 0.0, 0.0, 0.5205], ["N", 0.1667, 0.3333, 0.5205], ["N", 0.3333, 0.6667, 0.5205], ["N", 0.3333, 0.1667, 0.5205], ["N", 0.5, 0.5, 0.5205], ["N", 0.6667, 0.8333, 0.5205], ["N", 0.5, 0.0, 0.5205], ["N", 0.6667, 0.3333, 0.5205], ["N", 0.8333, 0.6667, 0.5205], ["N", 0.8333, 0.1667, 0.5205], ["Ga", 0.0, 0.5, 0.4795], ["Ga", 0.1667, 0.8333, 0.4795], ["Ga", 0.0, 0.0, 0.4795], ["Ga", 0.1667, 0.3333, 0.4795], ["Ga", 0.3333, 0.6667, 0.4795], ["Ga", 0.3333, 0.1667, 0.4795], ["Ga", 0.5, 0.5, 0.4795], ["Ga", 0.6667, 0.8333, 0.4795], ["Ga", 0.5, 0.0, 0.4795], ["Ga", 0.6667, 0.3333, 0.4795], ["Ga", 0.8333, 0.6667, 0.4795], ["Ga", 0.8333, 0.1667, 0.4795], ["N", 0.1667, 0.6667, 0.4661], ["N", 0.3333, 1.0, 0.4661], ["N", 0.1667, 0.1667, 0.4661], ["N", 0.3333, 0.5, 0.4661], ["N", 0.5, 0.8333, 0.4661], ["N", 0.5, 0.3333, 0.4661], ["N", 0.6667, 0.6667, 0.4661], ["N", 0.8333, 1.0, 0.4661], ["N", 0.6667, 0.1667, 0.4661], ["N", 0.8333, 0.5, 0.4661], ["N", 0.0, 0.8333, 0.4661], ["N", 1.0, 0.3333, 0.4661], ["Ga", 0.1667, 0.6667, 0.425], ["Ga", 0.3333, 1.0, 0.425], ["Ga", 0.1667, 0.1667, 0.425], ["Ga", 0.3333, 0.5, 0.425], ["Ga", 0.5, 0.8333, 0.425], ["Ga", 0.5, 0.3333, 0.425], ["Ga", 0.6667, 0.6667, 0.425], ["Ga", 0.8333, 1.0, 0.425], ["Ga", 0.6667, 0.1667, 0.425], ["Ga", 0.8333, 0.5, 0.425], ["Ga", 0.0, 0.8333, 0.425], ["Ga", 1.0, 0.3333, 0.425], ["N", 0.0, 0.5, 0.4116], ["N", 0.1667, 0.8333, 0.4116], ["N", 0.0, 0.0, 0.4116], ["N", 0.1667, 0.3333, 0.4116], ["N", 0.3333, 0.6667, 0.4116], ["N", 0.3333, 0.1667, 0.4116], ["N", 0.5, 0.5, 0.4116], ["N", 0.6667, 0.8333, 0.4116], ["N", 0.5, 0.0, 0.4116], ["N", 0.6667, 0.3333, 0.4116], ["N", 0.8333, 0.6667, 0.4116], ["N", 0.8333, 0.1667, 0.4116], ["Ga", 0.0, 0.5, 0.3705], ["Ga", 0.1667, 0.8333, 0.3705], ["Ga", 0.0, 0.0, 0.3705], ["Ga", 0.1667, 0.3333, 0.3705], ["Ga", 0.3333, 0.6667, 0.3705], ["Ga", 0.3333, 0.1667, 0.3705], ["Ga", 0.5, 0.5, 0.3705], ["Ga", 0.6667, 0.8333, 0.3705], ["Ga", 0.5, 0.0, 0.3705], ["Ga", 0.6667, 0.3333, 0.3705], ["Ga", 0.8333, 0.6667, 0.3705], ["Ga", 0.8333, 0.1667, 0.3705], ["N", 0.1667, 0.6667, 0.3571], ["N", 0.3333, 1.0, 0.3571], ["N", 0.1667, 0.1667, 0.3571], ["N", 0.3333, 0.5, 0.3571], ["N", 0.5, 0.8333, 0.3571], ["N", 0.5, 0.3333, 0.3571], ["N", 0.6667, 0.6667, 0.3571], ["N", 0.8333, 1.0, 0.3571], ["N", 0.6667, 0.1667, 0.3571], ["N", 0.8333, 0.5, 0.3571], ["N", 0.0, 0.8333, 0.3571], ["N", 1.0, 0.3333, 0.3571], ["H", 0.3333, 1.0, 0.3357], ["H", 0.1667, 0.1667, 0.3357], ["H", 0.3333, 0.5, 0.3357], ["H", 0.5, 0.8333, 0.3357], ["H", 0.6667, 0.6667, 0.3357], ["H", 0.6667, 0.1667, 0.3357], ["H", 0.8333, 0.5, 0.3357], ["H", 0.0, 0.8333, 0.3357], ["H", 1.0, 0.3333, 0.3357], ["Ga", 0.9976, 0.4984, 0.9993], ["Ga", 0.1674, 0.8335, 0.0026], ["Ga", 0.9994, 0.9999, 0.0021], ["Ga", 0.1679, 0.3343, 0.9971], ["Ga", 0.3309, 0.6647, 0.9995], ["Ga", 0.3294, 0.1633, 0.9995], ["Ga", 0.5044, 0.5014, 0.9998], ["Ga", 0.6679, 0.835, 0.0004], ["Ga", 0.4975, 0.9952, 0.0024], ["Ga", 0.6638, 0.3317, 0.0012], ["Ga", 0.837, 0.666, 0.0004], ["Ga", 0.835, 0.1672, 0.0018], ["N", 0.1645, 0.6645, 0.0137], ["N", 0.3339, 0.0006, 0.0141], ["N", 0.1662, 0.1683, 0.0134], ["N", 0.3356, 0.4998, 0.0125], ["N", 0.4995, 0.8298, 0.0142], ["N", 0.496, 0.3303, 0.0131], ["N", 0.6708, 0.6687, 0.0134], ["N", 0.8332, 0.0002, 0.0143], ["N", 0.6659, 0.1649, 0.0142], ["N", 0.8314, 0.4979, 0.0137], ["N", 0.9994, 0.8329, 0.0146], ["N", 0.002, 0.3348, 0.0128], ["Ga", 0.1665, 0.6659, 0.0545], ["Ga", 0.3335, 0.0008, 0.0549], ["Ga", 0.1671, 0.168, 0.0542], ["Ga", 0.3334, 0.4997, 0.0536], ["Ga", 0.4998, 0.8322, 0.0547], ["Ga", 0.499, 0.3329, 0.0542], ["Ga", 0.6673, 0.6669, 0.0543], ["Ga", 0.833, 0.9997, 0.055], ["Ga", 0.6668, 0.1667, 0.0549], ["Ga", 0.8336, 0.5, 0.0545], ["Ga", 0.9993, 0.833, 0.0551], ["Ga", 0.0014, 0.3342, 0.054], ["N", 0.0, 0.5, 0.0679], ["N", 0.1667, 0.8333, 0.0679], ["N", 0.0, 0.0, 0.0679], ["N", 0.1667, 0.3333, 0.0679], ["N", 0.3333, 0.6667, 0.0679], ["N", 0.3333, 0.1667, 0.0679], ["N", 0.5, 0.5, 0.0679], ["N", 0.6667, 0.8333, 0.0679], ["N", 0.5, 0.0, 0.0679], ["N", 0.6667, 0.3333, 0.0679], ["N", 0.8333, 0.6667, 0.0679], ["N", 0.8333, 0.1667, 0.0679], ["Ga", 0.0, 0.5, 0.1089], ["Ga", 0.1667, 0.8333, 0.1089], ["Ga", 0.0, 0.0, 0.1089], ["Ga", 0.1667, 0.3333, 0.1089], ["Ga", 0.3333, 0.6667, 0.1089], ["Ga", 0.3333, 0.1667, 0.1089], ["Ga", 0.5, 0.5, 0.1089], ["Ga", 0.6667, 0.8333, 0.1089], ["Ga", 0.5, 0.0, 0.1089], ["Ga", 0.6667, 0.3333, 0.1089], ["Ga", 0.8333, 0.6667, 0.1089], ["Ga", 0.8333, 0.1667, 0.1089], ["N", 0.1667, 0.6667, 0.1224], ["N", 0.3333, 1.0, 0.1224], ["N", 0.1667, 0.1667, 0.1224], ["N", 0.3333, 0.5, 0.1224], ["N", 0.5, 0.8333, 0.1224], ["N", 0.5, 0.3333, 0.1224], ["N", 0.6667, 0.6667, 0.1224], ["N", 0.8333, 1.0, 0.1224], ["N", 0.6667, 0.1667, 0.1224], ["N", 0.8333, 0.5, 0.1224], ["N", 0.0, 0.8333, 0.1224], ["N", 1.0, 0.3333, 0.1224], ["Ga", 0.1667, 0.6667, 0.1634], ["Ga", 0.3333, 1.0, 0.1634], ["Ga", 0.1667, 0.1667, 0.1634], ["Ga", 0.3333, 0.5, 0.1634], ["Ga", 0.5, 0.8333, 0.1634], ["Ga", 0.5, 0.3333, 0.1634], ["Ga", 0.6667, 0.6667, 0.1634], ["Ga", 0.8333, 1.0, 0.1634], ["Ga", 0.6667, 0.1667, 0.1634], ["Ga", 0.8333, 0.5, 0.1634], ["Ga", 0.0, 0.8333, 0.1634], ["Ga", 1.0, 0.3333, 0.1634], ["N", 0.0, 0.5, 0.1768], ["N", 0.1667, 0.8333, 0.1768], ["N", 0.0, 0.0, 0.1768], ["N", 0.1667, 0.3333, 0.1768], ["N", 0.3333, 0.6667, 0.1768], ["N", 0.3333, 0.1667, 0.1768], ["N", 0.5, 0.5, 0.1768], ["N", 0.6667, 0.8333, 0.1768], ["N", 0.5, 0.0, 0.1768], ["N", 0.6667, 0.3333, 0.1768], ["N", 0.8333, 0.6667, 0.1768], ["N", 0.8333, 0.1667, 0.1768], ["Ga", 0.0, 0.5, 0.2179], ["Ga", 0.1667, 0.8333, 0.2179], ["Ga", 0.0, 0.0, 0.2179], ["Ga", 0.1667, 0.3333, 0.2179], ["Ga", 0.3333, 0.6667, 0.2179], ["Ga", 0.3333, 0.1667, 0.2179], ["Ga", 0.5, 0.5, 0.2179], ["Ga", 0.6667, 0.8333, 0.2179], ["Ga", 0.5, 0.0, 0.2179], ["Ga", 0.6667, 0.3333, 0.2179], ["Ga", 0.8333, 0.6667, 0.2179], ["Ga", 0.8333, 0.1667, 0.2179], ["N", 0.1667, 0.6667, 0.2313], ["N", 0.3333, 1.0, 0.2313], ["N", 0.1667, 0.1667, 0.2313], ["N", 0.3333, 0.5, 0.2313], ["N", 0.5, 0.8333, 0.2313], ["N", 0.5, 0.3333, 0.2313], ["N", 0.6667, 0.6667, 0.2313], ["N", 0.8333, 1.0, 0.2313], ["N", 0.6667, 0.1667, 0.2313], ["N", 0.8333, 0.5, 0.2313], ["N", 0.0, 0.8333, 0.2313], ["N", 1.0, 0.3333, 0.2313], ["H", 0.3333, 1.0, 0.2527], ["H", 0.1667, 0.1667, 0.2527], ["H", 0.3333, 0.5, 0.2527], ["H", 0.5, 0.8333, 0.2527], ["H", 0.6667, 0.6667, 0.2527], ["H", 0.6667, 0.1667, 0.2527], ["H", 0.8333, 0.5, 0.2527], ["H", 0.0, 0.8333, 0.2527], ["H", 1.0, 0.3333, 0.2527], ["O", 0.8085, 0.0784, 0.7323], ["O", 0.5328, 0.8186, 0.7335], ["O", 0.6547, 0.9756, 0.6797], ["O", 0.1766, 0.3476, 0.9592], ["Ga", 0.0316, 0.6854, 0.9455], ["O", 0.7262, 0.8245, 0.7786], ["O", 0.5041, 0.8583, 0.9097], ["O", 0.6731, 0.0669, 0.8654], ["N", 0.4384, 0.502, 0.7495], ["N", 0.8799, 0.0414, 0.907], ["N", 0.6732, 0.8398, 0.9595], ["La", 0.6658, 0.6585, 0.6592], ["Ga", 0.4997, 0.9122, 0.7039], ["O", 0.9132, 0.0119, 0.8529], ["Ga", 0.5717, 0.522, 0.7227], ["N", 0.4972, 0.0021, 0.6292], ["Ga", 0.5207, 0.0073, 0.8894], ["La", 0.6294, 0.2243, 0.7534], ["O", 0.3126, 0.1985, 0.7292], ["Ga", 0.1445, 0.994, 0.9463], ["O", 0.1867, 0.8263, 0.6264], ["Ga", 0.057, 0.0403, 0.6656], ["La", 0.9531, 0.2888, 0.7864], ["O", 0.3721, 0.5474, 0.9163], ["Ga", 0.8457, 0.0085, 0.9447], ["O", 0.0117, 0.7102, 0.7133], ["O", 0.4824, 0.8316, 0.8416], ["O", 0.9755, 0.1219, 0.6898], ["O", 0.4923, 0.1206, 0.8254], ["O", 0.3174, 0.6671, 0.6276], ["O", 0.6744, 0.6873, 0.8537], ["O", 0.9639, 0.3107, 0.886], ["O", 0.2315, 0.6467, 0.754], ["O", 0.6038, 0.3581, 0.7859], ["O", 0.152, 0.8457, 0.9641], ["O", 0.0577, 0.7765, 0.8567], ["O", 0.9658, 0.0705, 0.792], ["Ga", 0.7995, 0.1457, 0.8938], ["La", 0.3556, 0.3442, 0.9305], ["La", 0.7129, 0.9479, 0.8247], ["O", 0.8273, 0.3383, 0.8223], ["Ga", 0.6876, 0.3649, 0.6893], ["O", 0.6704, 0.312, 0.6265], ["O", 0.7071, 0.6962, 0.7143], ["Ga", 0.6829, 0.938, 0.7568], ["N", 0.9981, 0.9433, 0.7392], ["O", 0.8148, 0.1603, 0.6278], ["O", 0.1215, 0.546, 0.6761], ["O", 0.9872, 0.4751, 0.6262], ["Ga", 0.6569, 0.15, 0.9511], ["La", 0.0355, 0.5114, 0.7201], ["O", 0.9913, 0.9966, 0.963], ["O", 0.6564, 0.306, 0.9629], ["O", 0.2775, 0.2968, 0.7912], ["O", 0.9621, 0.7879, 0.7976], ["La", 0.1467, 0.4879, 0.9232], ["Ga", 0.3745, 0.2696, 0.6937], ["Ga", 0.998, 0.1062, 0.7285], ["Ga", 0.1303, 0.1578, 0.8112], ["Ga", 0.3405, 0.8359, 0.6439], ["Ga", 0.8145, 0.1331, 0.6942], ["Ga", 0.3214, 0.3306, 0.639], ["O", 0.1091, 0.9385, 0.9103], ["O", 0.1883, 0.0485, 0.8283], ["O", 0.7119, 0.6616, 0.9114], ["Ga", 0.105, 0.859, 0.8216], ["O", 0.357, 0.1897, 0.6243], ["O", 0.1373, 0.5128, 0.8115], ["O", 0.6941, 0.0674, 0.7838], ["Ga", 0.6459, 0.2931, 0.8184], ["O", 0.2534, 0.8281, 0.8107], ["O", 0.8367, 0.6845, 0.6259], ["N", 0.0752, 0.6597, 0.9095], ["O", 0.5796, 0.3927, 0.8385], ["O", 0.4798, 0.4616, 0.6882], ["Ga", 0.4004, 0.9379, 0.8365], ["Ga", 0.2222, 0.4533, 0.8387], ["Ga", 0.2825, 0.3193, 0.7523], ["O", 0.8182, 0.1495, 0.9625], ["O", 0.8457, 0.6654, 0.9605], ["Ga", 0.6596, 0.993, 0.6407], ["O", 0.8996, 0.846, 0.6756], ["La", 0.8899, 0.8366, 0.8819], ["O", 0.2316, 0.2379, 0.6702], ["O", 0.3946, 0.4762, 0.8413], ["O", 0.5077, 0.9874, 0.9633], ["O", 0.0959, 0.2646, 0.8377], ["Ga", 0.645, 0.5169, 0.8675], ["O", 0.9919, 0.514, 0.9609], ["O", 0.7802, 0.529, 0.6713], ["O", 0.3428, 0.8315, 0.6823], ["O", 0.8071, 0.5208, 0.8774], ["O", 0.4816, 0.4862, 0.6268], ["N", 0.35, 0.972, 0.8744], ["La", 0.5283, 0.5192, 0.8002], ["La", 0.3667, 0.2094, 0.859], ["Ga", 0.4082, 0.6535, 0.752], ["O", 0.3028, 0.1441, 0.9607], ["Ga", 0.9192, 0.894, 0.7754], ["O", 0.3312, 0.685, 0.9616], ["Ga", 0.8319, 0.3265, 0.6445], ["O", 0.5039, 0.2229, 0.6775], ["O", 0.1722, 0.9755, 0.6805], ["Ga", 0.1616, 0.5065, 0.6426], ["La", 0.2276, 0.9409, 0.7217], ["O", 0.0308, 0.0395, 0.6282], ["O", 0.6561, 0.8381, 0.6271], ["La", 0.4643, 0.6707, 0.8764], ["O", 0.1027, 0.284, 0.7437], ["Ga", 0.896, 0.7947, 0.7133], ["Ga", 0.494, 0.8213, 0.9469], ["La", 0.0064, 0.7129, 0.6596], ["Ga", 0.1771, 0.8328, 0.8901], ["O", 0.547, 0.5101, 0.9617], ["Ga", 0.0315, 0.1734, 0.8757], ["O", 0.2081, 0.2354, 0.8897], ["O", 0.5305, 0.3829, 0.8955], ["La", 0.9852, 0.5148, 0.855], ["O", 0.4761, 0.0314, 0.7265], ["O", 0.6397, 0.3971, 0.7243], ["O", 0.4327, 0.6902, 0.7908], ["O", 0.6588, 0.1719, 0.913], ["N", 0.8152, 0.2967, 0.6838], ["O", 0.181, 0.3661, 0.6256], ["Ga", 0.2608, 0.6789, 0.7936], ["O", 0.21, 0.5525, 0.8689], ["Ga", 0.6831, 0.6824, 0.9478], ["Ga", 0.4966, 0.1686, 0.6409], ["La", 0.7425, 0.4575, 0.9228], ["O", 0.8759, 0.3642, 0.7525]]}, "definitions": "The barrier for holes is the channel's valence edge less the insulator's, and that for electrons is the insulator's conduction edge less the channel's. By our own rule, the glass's valence edge passes over one filled level for every 20 anions, which in oxides usually puts it 0.2 to 0.7 eV under the highest, and with nitrogen can put it further. Its conduction edge passes over up to as many empty levels that are spread over fewer than ten atoms.", "run_times": ["r²SCAN and HSE06 on the channel's crystal (4 atoms): 11 s on 16 vCPUs (Intel Xeon).", "melt, quench and vibrations of the glass with PET-MAD, 6 runs (114 atoms): 2,826 to 3,160 s each on 4 vCPUs (AMD EPYC).", "r²SCAN relaxation of the glass in the DFT code, 6 runs (114 atoms): 248 to 647 s each on 16 vCPUs (AMD EPYC, Intel Xeon).", "levels of the glass in the DFT code, once with HSE06 and twice with dielectric-dependent PBE0, 6 runs (114 atoms): 462 to 918 s each on 16 vCPUs (AMD EPYC, Intel Xeon).", "melt and quench of the insulator on the channel with PET-MAD, 10 runs (298 atoms): 1,394 to 3,611 s each on 16 vCPUs (AMD EPYC).", "r²SCAN relaxation of the stack in the DFT code, 10 runs (388 atoms): 368 to 933 s each on 16 vCPUs (AMD EPYC, Intel Xeon)."]}